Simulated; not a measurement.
{"formula": "CuHg2AlSe4", "space_group": "I-4", "property": "point defect", "of": {"defect": "V on Cu's site"}, "method": {"name": "DD-RSH-CAM supercell at one k-point, with the atoms held where r²SCAN+rVV10 left them after a search in PBEsol, and corrected for its size", "program": "VASP 6.6.1, with our DFT code for the band gap and the permittivities, and pydefect 0.10.1 for the correction", "known_error": "Only four levels of V to Ni in semiconductors were checked, which were 0.5 eV from measured ones on average and up to 1.2."}, "notes": ["Those differ slightly, which adds to the error of any difference between the runs, and can by itself fail a check.", "Where V has a partly filled d or f shell, its levels are less sure, since its structures and spins come from semilocal functionals, and a hybrid too can misplace such a shell.", "Only the nearest neighbours are listed, so longer bonds may be left out.", "The remaining notes are on the crystal's structure and ground state.", "r²SCAN+rVV10 puts Cu's and Ag's filled d levels too high, so such a compound's gap is typically 0.6 to 1.1 eV too narrow, and can close."], "caution": "Some of these results are doubtful; see the notes after them.", "values": {"host_band_gap_eV": 1.22}, "structure": {"cell": {"a": 5.887, "c": 11.466}, "sites": [["Cu", "2a", 0, 0, 0], ["Hg", "2b", 0, 0, 0.5], ["Hg", "2c", 0, 0.5, 0.25], ["Al", "2d", 0, 0.5, 0.75], ["Se", "8g", 0.21, 0.2506, 0.8758]], "relaxed_in": "r²SCAN+rVV10", "starting_structure": "a calculated one from the Alexandria database"}, "ground_state": {"method": "r²SCAN+rVV10", "program": "our DFT code", "energy_above_hull_meV_per_atom": 7, "magnetic_order": "none"}, "notes_on_the_results": {"notes": ["Charges from +4 to 0 were calculated, in a supercell of 48 atoms whose images lie 10.9 Å apart. There, at one mean-value k-point, away from Γ, VASP relaxed 27 defect structures with PBEsol, and then, with r²SCAN+rVV10, the best at each charge that the defect held. A relaxation stops, often at its first step in the second functional, once it is predicted to gain under 4 meV more in the first or 8 meV in the second, and that gain is counted. One that runs out of steps may have up to 50 meV left. The size correction (after Kumagai and Oba) uses a static permittivity of 16.1 to 18.8 by axis, from our DFT code's perturbation theory with r²SCAN. That functional gives this crystal a direct gap of only 0.18 eV, so the permittivity is a rough one, from a coarse k-mesh that avoids the points of high symmetry.", "VASP then ran DD-RSH-CAM on five of the defect's structures and on the perfect cell, with the atoms held. Those are the states that were stable in r²SCAN or might become so, with any other spin that lay lowest in PBEsol but that neither of the two could hold, and the hybrid hasn't tested any other charge. The valence-band top is the perfect cell's highest level, moved by r²SCAN's step from its k-point to the true top, and the gap of 1.2 eV is DD-RSH-CAM's by our DFT code. These values leave out spin–orbit coupling, which narrows the ground state's gap by 0.05 eV. DD-RSH-CAM's share of exact exchange falls from 100% at short range to 9% at long range, which is the inverse of the crystal's electronic permittivity, and is half way between at 0.4 Å. In our tests DD-RSH-CAM gives Cu₂O its measured gap, but makes those of CuCl, CuBr and CuI 0.5 to 0.8 eV too wide.", "As the Fermi level rises through the gap, the defect's charge seems to go from +4 to +1, then 0. (+4/+1) isn't settled: at a charge of +3, a further electron may well be held like the one before it, but this method can't show by how much. The charge of +1 may not be stable at all, since the state at a charge of +2 may lie lower. (+1/0) isn't settled: at a charge of 0, a further electron may well be held like the one before it, but this method can't show by how much. It isn't known whether the defect can turn negative.", "Counting from the valence-band top, the study from r²SCAN+rVV10's energies, in HSE06's gap of 0.9 eV, has (+2/+1) at 0.73 eV; (+1/0) not settled. That puts (+2/+1) 0.14 eV below HSE06's conduction-band bottom.", "At a charge of +4, with four unpaired electrons and 92% of the atoms' spin on one V and two Cu, it has 4 Se at 2.43 Å, where Cu had 4 Se at 2.39 Å. At a charge of +1, with three unpaired electrons and 95% of the atoms' spin on one V, it has 4 Se at 2.51 Å, where Cu had 4 Se at 2.39 Å.", "In DD-RSH-CAM some of the charge is in a band at a charge of 0, so that state is left out.", "These further numbers aren't settled. A state at a charge of 0 isn't counted, since some of the charge is in a band. If it is counted, then by DD-RSH-CAM's own states, at +4, +2, +1 and 0, (+4/+1) lies 0.32 eV below the conduction-band bottom, and (+1/0) lies 0.85 eV inside the conduction band. The energy of so spread an electron depends on the cell. At its one k-point, the perfect crystal's lowest empty level lies 1.14 eV above the conduction-band bottom, and the electron gains up to 0.16 eV by exchange with itself."]}, "run_times": {"this_property": ["Our DFT code, r²SCAN DFPT permittivity and Born charges with their ground state (8 atoms, 200 k-points, 12×12×12 k-mesh for the density and further k-points of its own for the field's response): 91 s on 16 vCPUs (AMD EPYC).", "Our DFT code, RPA@r²SCAN dielectric matrix at one q-point with its ground state (8 atoms, 4 k-points, 829 empty bands, 150 eV screening cutoff): 20 s on 16 vCPUs (AMD EPYC).", "Our DFT code, DD-RSH-CAM single point (8 atoms, 75 k-points): 75 s on 16 vCPUs (AMD EPYC).", "Our DFT code, DD-RSH-CAM's screened stand-in single point with band energies (8 atoms, 75 k-points, bands at 1 k-point): 85 s on 16 vCPUs (AMD EPYC).", "Our DFT code, r²SCAN single point, 2 runs (8 atoms): 8 s (4×4×4 k-mesh) and 17 s (200 k-points) on 4 vCPUs (AMD EPYC).", "Our DFT code, r²SCAN single point with band energies, 4 runs (8 atoms): from 13 s (128 k-points, bands at 3 k-points) to 29 s (128 k-points, bands at 97 k-points) on 4 vCPUs (AMD EPYC), summing to 69 s.", "Our DFT code, HSE06 single point with band energies, 2 runs (8 atoms, 75 k-points): 59 s (bands at 1 k-point) and 81 s (bands at 3 k-points) on 16 vCPUs (AMD EPYC).", "Our DFT code, HSE06 single point (8 atoms, 75 k-points): 58 s on 16 vCPUs (AMD EPYC).", "Our DFT code, r²SCAN DFPT permittivity and Born charges with their ground state (8 atoms, 4×4×4 k-mesh): 3.1 min on 16 vCPUs (AMD EPYC).", "Our DFT code, r²SCAN DFPT Γ-point phonons with their ground state (8 atoms, 4×4×4 k-mesh): 12 min on 16 vCPUs (AMD EPYC).", "pydefect, finite-size charge corrections, 30 runs: 2 to 3 s each on 4 vCPUs, summing to 63 s.", "Its runs, timed or not, include those on the perfect crystal, and the semilocal search for the defect's structures."]}}